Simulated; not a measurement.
{"formula": "Ti5Ru6Zn", "space_group": "Immm", "property": "relaxed structure and formation energy", "method": {"name": "r²SCAN", "program": "dft", "known_error": "On alloys and other crystals with few anions or none in our tests, it missed measured formation enthalpies by 0.05 eV per atom and volumes by 1.5% on average. Its competing phases and elements may have used any of our builds. Put on one zero, their energies agreed within 0.13 meV per atom in nine of ten, but about one magnetic run in fifty ended in another state."}, "notes": ["A learned potential took the relaxation's first steps, and DFT finished it. No distortion of lower symmetry was looked for, except any that an order of spins or orbitals brings, so the crystal may be unstable against one.", "The hull is built from a list of measured and predicted phases of these elements, in the same method. Most of those were relaxed by a learned potential and then loosely by DFT, which in a few left the potential's cell as it was.", "In our tests the cohesive energies of 22 transition metals missed by 0.4 eV per atom on average, and a compound carries its elements' errors in proportion.", "The states at the Fermi level are averaged over about 0.1 eV.", "A label such as Ti1 counts that element's sites, in the structure's order.", "The formation energy is relative to ω-Ti (lower in r²SCAN than its usual form), hcp Ru and hcp Zn.", "Our list of phases has no other structure of this formula, so none was compared."], "structure": {"cell": {"a": 4.316, "b": 6.129, "c": 12.885}, "sites": [["Ti", "2a", 0, 0, 0], ["Ti", "4i", 0, 0, 0.3412], ["Ti", "4j", 0.5, 0, 0.1686], ["Ru", "4h", 0, 0.2575, 0.5], ["Ru", "8l", 0, 0.2474, 0.1686], ["Zn", "2d", 0.5, 0, 0.5]], "relaxed_in": "r²SCAN", "before_relaxation": {"source": "a guess, made by putting other elements into another crystal's structure, and relaxing or resizing it with learned potentials", "space_group": "Immm", "cell": {"a": 4.326, "b": 6.126, "c": 12.946}, "sites": [["Ti", "2a", 0, 0, 0], ["Ti", "4i", 0, 0, 0.3398], ["Ti", "4j", 0.5, 0, 0.1676], ["Ru", "4h", 0, 0.2564, 0.5], ["Ru", "8l", 0, 0.2473, 0.1684], ["Zn", "2d", 0.5, 0, 0.5]]}}, "values": {"formation_energy_eV_per_atom": -0.718, "energy_above_hull_meV_per_atom": 0, "cohesive_energy_eV_per_atom": 5.94, "band_gap_eV": 0.0, "states_at_fermi_level_per_eV_per_atom": 0.49, "unenhanced_sommerfeld_coefficient_mJ_per_K2_per_mol_of_atoms": 1.17, "density_g_per_cm3": 8.88, "volume_Å3_per_atom": 14.2, "magnetic_order": "none", "dimensions_of_bonding": 3, "is_polar": false, "nearest_neighbours_Å": {"Ti–Ru": 2.58, "Ru–Zn": 2.67}, "neighbours": {"Ti1": "8 Ru (4 at 2.62 and 4 at 2.65 Å), 4 Ti at 3.06 Å and 2 Zn at 3.06 Å", "Ti2": "8 Ru (2 at 2.58, 4 at 2.66 and 2 at 2.69 Å), 2 Zn at 2.97 Å and 4 Ti (2 at 3.07 and 2 at 3.10 Å)", "Ti3": "8 Ru (2 at 2.61, 2 at 2.63 and 4 at 2.64 Å) and 6 Ti (2 at 3.06, 2 at 3.07 and 2 at 3.10 Å)", "Ru1": "6 Ti (2 at 2.58, 2 at 2.62 and 2 at 2.63 Å), 2 Zn at 2.67 Å and 6 Ru (1 at 2.97, 4 at 3.06 and 1 at 3.16 Å)", "Ru2": "7 Ti at 2.61 to 2.69 Å, 1 Zn at 2.67 Å and 6 Ru at 3.01 to 3.10 Å", "Zn": "8 Ru at 2.67 Å and 6 Ti (4 at 2.97 and 2 at 3.06 Å)"}, "lowest_mixture_of_other_formulas": [{"formula": "TiRu", "space_group": "Pm-3m", "share_of_atoms": 0.833, "formation_energy_eV_per_atom": -0.839, "structure_is_from": "the Materials Project"}, {"formula": "RuZn3", "space_group": "I4/mmm", "share_of_atoms": 0.111, "formation_energy_eV_per_atom": -0.175, "structure_is_from": "the Materials Project"}, {"formula": "Ru", "share_of_atoms": 0.056}], "energy_above_that_mixture_meV_per_atom": 0}, "notes_on_the_results": {"notes": ["The relaxed crystal is itself among the listed phases, one built by analogy with a form of Ti₅Co₆Zn.", "No lower state came from starting with parallel or opposed spins."]}, "run_times": {"relaxation_and_ground_state": ["The learned potential PET-MAD, first guess at the structure, which DFT may not use (12 atoms): 10 s on 4 vCPUs (Intel Xeon).", "r²SCAN single point, 8 runs (12 atoms): from 11 s (240 k-points, light settings) to 35 s (192 k-points, spin-polarised, light settings) on 4 vCPUs (AMD EPYC), summing to 2.7 min.", "r²SCAN single point, 4 runs: from 6 s (12 atoms, 540 k-points) to 27 s (24 atoms, 120 k-points, spin-polarised, light settings) on 16 vCPUs, summing to 69 s.", "r²SCAN relaxation (12 atoms, 240 k-points, 5 steps): 11 s on 16 vCPUs (AMD EPYC).", "r²SCAN single point with band energies (12 atoms, 243 k-points, bands at 220 k-points): 13 s on 16 vCPUs (AMD EPYC).", "Together these used 36 vCPU-minutes."]}}